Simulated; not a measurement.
{"formula": "AgInO(SO4)", "space_group": "C2/c", "property": "refractive index and optical absorption", "method": {"name": "r²SCAN by independent particles, moved to HSE06's gap, without excitons, local fields, phonons or spin–orbit coupling", "program": "dft", "known_error": "In our tests on 54 crystals with direct gaps over 1.2 eV, it missed the refractive index measured below the gap by 3% on average, while Abbe numbers were about a quarter too high, and absorption near the edge was often only half the measured."}, "notes": ["The onsets share the error of HSE06's gap. In our tests on 80 compounds of Cu or Ag, HSE06 missed the measured gap by 0.35 eV on average, and was usually too narrow.", "The remaining notes are on the crystal's structure and ground state.", "r²SCAN puts Cu's and Ag's filled d levels too high, so such a compound's gap is typically 0.8 to 1.5 eV too narrow, and can close."], "values": {"refractive_index_at_long_wavelengths": 1.78, "electronic_permittivity": 3.17, "refractive_index_at_589_nm": 1.8, "refractive_index_at_589_nm_by_polarisation": {"nearly perpendicular to the bc plane": 1.76, "at 4° from c": 1.82, "along b": 1.83}, "birefringence_at_long_wavelengths": 0.059, "birefringence_at_589_nm": 0.064, "abbe_number": 44, "onset_of_direct_absorption_at_1_per_μm_eV": 3.99, "onset_above_band_gap_eV": 0.57, "onset_of_direct_absorption_at_10_per_μm_eV": 6.32, "direct_absorption_at_589_nm_per_μm": 0, "efficiency_of_an_ideal_solar_cell_0.5_μm_thick_by_direct_absorption_percent": 0.3}, "structure": {"cell": {"a": 7.246, "b": 8.998, "c": 7.271, "beta": 115.96}, "sites": [["Ag", "4e", 0, 0.3325, 0.25], ["In", "4a", 0, 0, 0], ["S", "4e", 0, 0.6738, 0.25], ["O", "4e", 0, 0.0885, 0.25], ["O", "8f", 0.0889, 0.2319, 0.6417], ["O", "8f", 0.1609, 0.4242, 0.8997]], "relaxed_in": "r²SCAN", "starting_structure": "a calculated one from the Alexandria database"}, "ground_state": {"method": "r²SCAN", "program": "dft", "energy_above_hull_meV_per_atom": 58, "magnetic_order": "none"}, "notes_on_the_results": {"notes": ["Every transition is moved up by 1.26 eV, which makes the least direct gap 3.55 eV, as in HSE06. The band gap in HSE06 is 3.42 eV, and without phonons nothing is absorbed between the two.", "The transition across r²SCAN's least direct gap, at Γ, is weak: its Kane energy 2|p|²/m is 0.17 eV, as a mean over polarisations. That is summed over the 2 transitions within about 0.03 eV of the lowest. The first transition at that point whose mean Kane energy is 1 eV or more lies 2.79 eV higher.", "Direct absorption that is under 1 per μm, but can still matter in a thick piece, begins at the least direct gap of 3.55 eV.", "Some polarisation reaches 1 per μm at 3.67 eV, and at 4.82 eV all of them do, a spread of 1.14 eV. The first polarisation lies along b and the last at 3° from c, 90° apart.", "Up to 11 eV, the mean ε₂, smoothed, has a peak of 3.4 at 9.1 eV."]}, "run_times": {"this_property": ["HSE06 single point with band energies (16 atoms, 45 k-points, bands at 5 k-points): 46 s on 16 vCPUs (AMD EPYC).", "r²SCAN single point with independent-particle optics, 2 runs (16 atoms, 100 k-points): 24 s (1 k-point for the optics, 23 empty bands) and 6.2 min (47 empty bands) on 4 vCPUs (AMD EPYC).", "Together these used 39 vCPU-minutes."]}}